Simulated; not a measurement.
{"formula": "C6H16CdN2O11", "space_group": "C2/c", "property": "electric field gradients and quadrupole couplings", "method": {"name": "r²SCAN+rVV10", "program": "dft", "known_error": "In our tests on 74 crystals, 83 quadrupole couplings of various elements lay typically 10% from the measured ones, and within 25% four times in five, though small ones can be far off."}, "notes": ["The gradients are for atoms at rest. Vzz is the tensor's principal value of largest size. A coupling is the size of eQVzz/h, for the isotope's tabulated quadrupole moment Q (Stone, IAEA, INDC(NDS)-0833, 2021). A site's number counts its element's sites in the structure's order.", "Our tests had no ²H, and no ¹⁴N in a molecule. Where water or a CH₃, NH₃ or NH₄ group turns, a measured coupling is an average, and can be far smaller.", "The remaining notes are on the crystal's structure and ground state.", "The gap in r²SCAN+rVV10 is typically 20 to 30% too narrow, by our tests."], "caution": "Some of these results are doubtful; see the notes after them.", "structure": {"cell": {"a": 6.875, "b": 7.855, "c": 22.905, "beta": 94.4}, "sites": [["N", "8f", 0.1652, 0.1065, 0.4438], ["H", "8f", 0.0207, 0.1157, 0.4501], ["H", "8f", 0.0803, 0.0487, 0.2268], ["H", "8f", 0.0988, 0.0729, 0.8795], ["H", "8f", 0.1415, 0.4262, 0.9327], ["H", "8f", 0.1522, 0.3026, 0.1875], ["H", "8f", 0.169, 0.403, 0.0829], ["H", "8f", 0.2287, 0.1418, 0.1516], ["H", "8f", 0.2329, 0.428, 0.3942], ["Cd", "4e", 0, 0.6966, 0.25], ["C", "8f", 0.183, 0.4076, 0.6505], ["C", "8f", 0.2045, 0.3072, 0.5221], ["C", "8f", 0.2258, -0.0032, 0.3986], ["O", "4e", 0, 0.9746, 0.25], ["O", "8f", 0.0256, 0.314, 0.5247], ["O", "8f", 0.0929, 0.5008, 0.6852], ["O", "8f", 0.1974, 0.2504, 0.656], ["O", "8f", 0.2109, 0.1862, 0.1914], ["O", "8f", 0.2446, 0.0399, 0.0878]], "relaxed_in": "r²SCAN+rVV10", "starting_structure": "a measured one from the Crystallography Open Database"}, "values": {"sites": {"N": {"Vzz_1e21_V_per_m2": -6.63, "asymmetry": 0.41, "Vzz_axis": "at 90° to the line to its nearest atom, an H", "isotope": "14N", "quadrupole_coupling_size_MHz": 3.28, "highest_NQR_line_MHz": 2.8}, "H1": {"Vzz_1e21_V_per_m2": 3.27, "asymmetry": 0.14, "isotope": "2H", "quadrupole_coupling_size_MHz": 0.226, "highest_NQR_line_MHz": 0.178}, "H2": {"Vzz_1e21_V_per_m2": 3.14, "asymmetry": 0.15, "isotope": "2H", "quadrupole_coupling_size_MHz": 0.217, "highest_NQR_line_MHz": 0.171}, "H3": {"Vzz_1e21_V_per_m2": 2.63, "asymmetry": 0.08, "isotope": "2H", "quadrupole_coupling_size_MHz": 0.182, "highest_NQR_line_MHz": 0.14}, "H4": {"Vzz_1e21_V_per_m2": 3.42, "asymmetry": 0.11, "isotope": "2H", "quadrupole_coupling_size_MHz": 0.236, "highest_NQR_line_MHz": 0.184}, "H5": {"Vzz_1e21_V_per_m2": 2.65, "asymmetry": 0.14, "isotope": "2H", "quadrupole_coupling_size_MHz": 0.183, "highest_NQR_line_MHz": 0.144}, "H6": {"Vzz_1e21_V_per_m2": 2.66, "asymmetry": 0.07, "isotope": "2H", "quadrupole_coupling_size_MHz": 0.184, "highest_NQR_line_MHz": 0.141}, "H7": {"Vzz_1e21_V_per_m2": 2.93, "asymmetry": 0.11, "isotope": "2H", "quadrupole_coupling_size_MHz": 0.202, "highest_NQR_line_MHz": 0.157}, "H8": {"Vzz_1e21_V_per_m2": 3.57, "asymmetry": 0.1, "isotope": "2H", "quadrupole_coupling_size_MHz": 0.247, "highest_NQR_line_MHz": 0.191}, "Cd": {"Vzz_1e21_V_per_m2": 6.92, "asymmetry": 0.71}, "C1": {"Vzz_1e21_V_per_m2": 3.91, "asymmetry": 0.32}, "C2": {"Vzz_1e21_V_per_m2": 3.23, "asymmetry": 0.31}, "C3": {"Vzz_1e21_V_per_m2": 2.78, "asymmetry": 0.4}, "O1": {"Vzz_1e21_V_per_m2": -14.1, "asymmetry": 0.53, "isotope": "17O", "quadrupole_coupling_size_MHz": 8.73, "highest_NQR_line_MHz": 2.49}, "O2": {"Vzz_1e21_V_per_m2": -13.5, "asymmetry": 0.43, "isotope": "17O", "quadrupole_coupling_size_MHz": 8.35, "highest_NQR_line_MHz": 2.42}, "O3": {"Vzz_1e21_V_per_m2": 9.91, "asymmetry": 0.73, "isotope": "17O", "quadrupole_coupling_size_MHz": 6.14, "highest_NQR_line_MHz": 1.7}, "O4": {"Vzz_1e21_V_per_m2": -11.8, "asymmetry": 0.48, "isotope": "17O", "quadrupole_coupling_size_MHz": 7.33, "highest_NQR_line_MHz": 2.11}, "O5": {"Vzz_1e21_V_per_m2": -10.4, "asymmetry": 0.88, "isotope": "17O", "quadrupole_coupling_size_MHz": 6.44, "highest_NQR_line_MHz": 1.74}, "O6": {"Vzz_1e21_V_per_m2": -12.9, "asymmetry": 0.9, "isotope": "17O", "quadrupole_coupling_size_MHz": 7.97, "highest_NQR_line_MHz": 2.14}}}, "ground_state": {"method": "r²SCAN+rVV10", "program": "dft", "energy_above_hull_meV_per_atom": 83, "magnetic_order": "none"}, "notes_on_the_results": {"notes": ["By Löwdin's projections, N's p orbital along the axis of Vzz holds 1.57 electrons, and the two across it 1.24 each on average. These counts move charge from anions to cations, so they compare only between sites with like neighbours, and to about 0.03 electron. In our tests such counts followed large changes of a gradient, but not always those of about 10%.", "Where the asymmetry is near 1, Vzz's sign and axis say little.", "The remaining notes are on the crystal's structure and ground state.", "Its volume ends 7% smaller than in the measured structure from which it began. The calculation leaves out thermal and zero-point expansion."]}, "run_times": {"this_property": ["r²SCAN+rVV10 single point with electric field gradients (72 atoms, 72 k-points): 24 s on 16 vCPUs (AMD EPYC).", "r²SCAN+rVV10 single point (72 atoms, 72 k-points): 54 s on 16 vCPUs (AMD EPYC).", "Together these used 21 vCPU-minutes."]}}